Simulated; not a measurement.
{"formula": "Ba2PaIrO6", "space_group": "Fm-3m", "property": "Bader charges", "method": {"name": "r²SCAN, with Bader's analysis of the density", "program": "our DFT code", "known_error": "In our tests on over 100 crystals, our DFT code's and VASP's mean charges of an element differed by 0.01 e in the median, and by about 0.3 e at most, in perchlorates, where our DFT code's match a calculation with all the electrons."}, "notes": ["A Bader charge is not an oxidation state: in a salt it's usually smaller, and in an alloy it also counts how the atoms share the space.", "Our own script averages the atoms' charges, and gives any maximum of the density on a bond between two like atoms of a non-metal or metalloid to those atoms.", "The values leave out spin–orbit coupling.", "The remaining notes are on the crystal's structure and ground state.", "Few compounds of Pa have been made, so a missing competing phase is likelier than usual.", "Where empty 5f levels set the gap, that in r²SCAN can be far narrower than a hybrid functional's, and we haven't tested it against measurement.", "With spin–orbit coupling a gap in r²SCAN is usually too narrow, so it needn't be nearer the real one than the gap without."], "values": {"mean_charges_e": {"Ba": 1.59, "Pa": 2.79, "Ir": 1.5, "O": -1.24}, "mean_basin_volumes_Å3": {"Ba": 22.6, "Pa": 14.9, "Ir": 13.0, "O": 12.8}}, "structure": {"cell": {"a": 8.43}, "sites": [["Ba", "8c", 0.25, 0.25, 0.25], ["Pa", "4a", 0, 0, 0], ["Ir", "4b", 0.5, 0.5, 0.5], ["O", "24e", 0.2564, 0, 0]], "relaxed_in": "r²SCAN", "starting_structure": "a calculated one from the Alexandria database"}, "ground_state": {"method": "r²SCAN", "program": "our DFT code", "energy_above_hull_meV_per_atom": 12, "magnetic_order": "none"}, "run_times": {"this_property": ["Our DFT code, r²SCAN single point with Bader charges (10 atoms, 7×7×7 k-mesh): 8 s on 4 vCPUs (Intel Xeon)."]}}